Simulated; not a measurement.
{"formula": "AgAlSe2", "space_group": "I-42d", "property": "point defect", "of": {"defect": "Al on Se's site"}, "method": {"name": "DD-RSH-CAM supercell at one k-point, with the atoms held where r²SCAN left them after a search in PBEsol, and corrected for its size", "program": "VASP 6.6.1, with our DFT code for the band gap and the permittivities, and pydefect 0.10.1 for the correction", "known_error": "This sort of defect wasn't checked systematically, but donors' levels deeper than 0.1 eV were 0.4 eV from measured ones on average, and anion vacancies' 0.2 eV."}, "notes": ["Charges from +3 to −3 were calculated, in a supercell of 48 atoms whose images lie 11.0 Å apart. There, at one k-point, VASP relaxed 20 defect structures with PBEsol, and then, with r²SCAN, the best at each charge that the defect held. A relaxation stops, often at its first step in the second functional, once it is predicted to gain under 4 meV more in the first or 8 meV in the second, and that gain is counted. One that runs out of steps may have up to 50 meV left. The size correction (after Kumagai and Oba) uses a static permittivity of 8.2 to 8.6 by axis.", "The remaining notes are on the crystal's structure and ground state.", "r²SCAN puts Cu's and Ag's filled d levels too high, so such a compound's gap is typically 0.6 to 1.1 eV too narrow, and can close."], "caution": "Some of these results are doubtful; see the notes after them.", "structure": {"cell": {"a": 6.001, "c": 10.935}, "sites": [["Ag", "4a", 0, 0, 0], ["Al", "4b", 0, 0, 0.5], ["Se", "8d", 0.2875, 0.25, 0.125]], "relaxed_in": "r²SCAN", "starting_structure": "a measured one from the Crystallography Open Database"}, "values": {"host_band_gap_eV": 2.92, "stable_charges": null, "transition_levels": [{"charges": "+3/+1", "above_valence_band_eV": null, "below_conduction_band_eV": null}, {"charges": "+1/0", "above_valence_band_eV": null, "below_conduction_band_eV": null}, {"charges": "0/-1", "above_valence_band_eV": 2.08, "below_conduction_band_eV": 0.84}]}, "ground_state": {"method": "r²SCAN", "program": "our DFT code", "energy_above_hull_meV_per_atom": 0, "magnetic_order": "none"}, "notes_on_the_results": {"notes": ["VASP then ran DD-RSH-CAM on six of the defect's structures and on the perfect cell, with the atoms held. Those are the states that were stable in r²SCAN or might become so, and the hybrid hasn't tested any other charge. The valence-band top is the perfect cell's highest level, moved by r²SCAN's step from its k-point to the true top, and the gap of 2.9 eV is DD-RSH-CAM's by our DFT code. DD-RSH-CAM's share of exact exchange falls from 100% at short range to 16% at long range, which is the inverse of the crystal's electronic permittivity, and is half way between at 0.4 Å.", "The study in r²SCAN has these doubts. A separate search, for the crystal's doping limits, found this defect lower, with a formation energy at the valence-band top of 2.20 eV at a charge of +3. So which charges are stable isn't settled, nor is any level or energy that this undercuts. The hybrid ran only on its structures, so a level beside a charge of +3 and +1 isn't settled here either.", "As the Fermi level rises through the gap, the defect's charge seems to go from +3 to +1, then 0, then −1. (+3/+1) isn't settled, and came out 0.75 eV above the valence-band top and 2.16 eV below the conduction-band bottom. It takes more than one electron at once (negative U), and there the charge +2 lies 0.31 eV higher. (+1/0) isn't settled, and came out 1.66 eV above the valence-band top and 1.25 eV below the conduction-band bottom. (0/−1) lies 2.08 eV above the valence-band top and 0.84 eV below the conduction-band bottom.", "Counting from the valence-band top, the study from r²SCAN's energies, in HSE06's gap of 2.3 eV, has (+3/+1) at 0.38 eV; (+1/0) at 1.24 eV; (0/−1) at 1.67 eV. That puts (+3/+1) 1.92 eV, (+1/0) 1.06 eV and (0/−1) 0.64 eV below HSE06's conduction-band bottom. Not all of that study's levels are settled.", "At a charge of −1, it has 2 Al at 2.48 Å and 2 Ag at 2.50 to 2.53 Å, where Se had 2 Al at 2.40 Å and 2 Ag at 2.66 Å, and 2 Ag atoms have moved 0.7 to 0.8 Å off their sites. At a charge of 0, with one unpaired electron and 61% of the atoms' spin on two Ag, one Al and one Se, it has 2 Al at 2.50 to 2.54 Å and 2 Ag at 2.54 to 2.61 Å, where Se had 2 Al at 2.40 Å and 2 Ag at 2.66 Å, and one Ag atom has moved 1.0 Å off its site. At a charge of +1, it has 2 Al at 2.60 Å and 2 Ag at 2.74 to 2.83 Å, where Se had 2 Al at 2.40 Å and 2 Ag at 2.66 Å. At a charge of +3, it has 2 Ag at 2.60 to 2.90 Å and 3 Se at 2.78 to 3.12 Å, where Se had 2 Al at 2.40 Å and 2 Ag at 2.66 Å, and lies 1.6 Å off the site, and one Al atom has moved 1.2 Å away from the defect's site.", "No charge more positive than +3 was calculated, though it may reach one, so a level may be missing. Only the nearest neighbours are listed, so longer bonds may be left out."]}, "run_times": {"this_property": ["Our DFT code, r²SCAN DFPT permittivity and Born charges with their ground state (8 atoms, 75 k-points, 672-point k-mesh for the field's response in a reduced basis): 4.2 min on 16 vCPUs (AMD EPYC).", "Our DFT code, RPA@r²SCAN dielectric matrix at one q-point with its ground state (8 atoms, 4 k-points, 821 empty bands, 150 eV screening cutoff): 15 s on 16 vCPUs (Intel Xeon).", "Our DFT code, DD-RSH-CAM single point (8 atoms, 75 k-points): 44 s on 16 vCPUs (Intel Xeon).", "Our DFT code, DD-RSH-CAM's screened stand-in single point with band energies (8 atoms, 75 k-points, bands at 2 k-points): 65 s on 16 vCPUs (Intel Xeon).", "Our DFT code, r²SCAN single point (8 atoms, 75 k-points): 19 s on 4 vCPUs (Intel Xeon).", "Our DFT code, HSE06 single point with band energies (8 atoms, 75 k-points, bands at 2 k-points): 33 s on 16 vCPUs (Intel Xeon).", "Our DFT code, r²SCAN single point with band energies (8 atoms, 5×5×5 k-mesh, bands at 4 k-points): 10 s on 4 vCPUs (Intel Xeon).", "Our DFT code, r²SCAN DFPT Γ-point phonons, permittivity and Born charges with their ground state (8 atoms, 75 k-points, 672-point k-mesh for the field's response in a reduced basis): 12 min on 16 vCPUs (Intel Xeon).", "pydefect, finite-size charge corrections, 28 runs: 2 to 3 s each on 4 vCPUs (AMD EPYC), summing to 64 s.", "Its runs, timed or not, include those on the perfect crystal, and the semilocal search for the defect's structures."]}}